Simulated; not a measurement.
{"formula": "Li6MnV3(PO4)6", "space_group": "P1", "property": "magnetic ground state among collinear orders", "method": {"name": "r²SCAN+U (U = 1.7 eV on Mn and 1 eV on V)", "program": "dft", "known_error": "On oxides and halides with a U in our tests, it told rightly whether a magnet has a net moment or is an antiferromagnet in 158 of 184, missed measured ordered moments by 0.3 μB on average, and gave an order to 10 of 11 that really have none. Its competing phases and elements may have used any of our builds. Put on one zero, their energies agreed within 0.13 meV per atom in nine of ten, but about one magnetic run in fifty ended in another state."}, "notes": ["The moments are spins alone, and a site's is that within a sphere whose radius is about 0.4 of its atom's shortest bond.", "A label such as V1 counts that element's sites, in the structure's order.", "In our tests on oxides, the gap in r²SCAN with a U missed measured ones by 0.5 eV on average, and was about as often too wide as too narrow.", "With a U, an order of the d orbitals can distort a crystal far more than it really does."], "caution": "Some of these results are doubtful; see the notes after them.", "structure": {"cell": {"a": 8.383, "b": 8.39, "c": 8.865, "alpha": 62.06, "beta": 62.31, "gamma": 60.06}, "sites": [["Li", "1a", 0, 0, 0], ["Li", "1a", 0.0602, 0.8126, 0.7058], ["Li", "1a", 0.2527, 0.4057, 0.9983], ["Li", "1a", 0.4091, 0.0747, 0.7031], ["Li", "1a", 0.5973, 0.6519, 0.9972], ["Li", "1a", 0.6733, 0.4613, 0.7039], ["Mn", "1a", 0.9806, 0.3826, 0.9076], ["V", "1a", 0.1869, 0.5864, 0.2896], ["V", "1a", 0.4778, 0.882, 0.4108], ["V", "1a", 0.6825, 0.0856, 0.7985], ["P", "1a", 0.0869, 0.1856, 0.6027], ["P", "1a", 0.3, 0.9796, 0.102], ["P", "1a", 0.3735, 0.4904, 0.6032], ["P", "1a", 0.578, 0.2711, 0.1029], ["P", "1a", 0.7843, 0.7749, 0.6007], ["P", "1a", 0.868, 0.7033, 0.1026], ["O", "1a", 0.0724, 0.603, 0.1218], ["O", "1a", 0.1286, 0.1695, 0.7638], ["O", "1a", 0.1407, 0.3439, 0.4396], ["O", "1a", 0.1769, 0.1921, 0.0664], ["O", "1a", 0.1881, 0.5319, 0.7624], ["O", "1a", 0.1986, 0.8569, 0.1249], ["O", "1a", 0.2098, 0.9836, 0.573], ["O", "1a", 0.3248, 0.5463, 0.4377], ["O", "1a", 0.359, 0.9005, 0.2726], ["O", "1a", 0.4548, 0.4763, 0.1195], ["O", "1a", 0.4852, 0.6102, 0.572], ["O", "1a", 0.4899, 0.9435, 0.9434], ["O", "1a", 0.4966, 0.1283, 0.271], ["O", "1a", 0.4981, 0.2725, 0.6558], ["O", "1a", 0.5442, 0.2746, 0.9409], ["O", "1a", 0.5818, 0.8837, 0.5679], ["O", "1a", 0.7226, 0.7565, 0.2719], ["O", "1a", 0.7677, 0.5905, 0.7605], ["O", "1a", 0.7904, 0.2222, 0.0653], ["O", "1a", 0.818, 0.9036, 0.6545], ["O", "1a", 0.8194, 0.5793, 0.0616], ["O", "1a", 0.8709, 0.2231, 0.6533], ["O", "1a", 0.8722, 0.8944, 0.9418], ["O", "1a", 0.9412, 0.7297, 0.4364]], "relaxed_in": "r²SCAN+U (U = 1.7 eV on Mn and 1 eV on V)", "starting_structure": "a calculated one from the Alexandria database"}, "values": {"magnetic_order": "ferromagnetic", "kind_of_order_is_decided_in_this_method": false, "net_moment_μB_per_formula_unit": 10.0, "magnetisation_T": 0.26, "site_moments_μB": {"Mn": 4.24, "V1": 1.52, "V2": 0.87, "V3": 1.56, "O9": -0.04}, "list_of_orders": [{"order": "parallel spins", "energy_meV_per_magnetic_atom": 0}, {"order": "spins opposed in none of the V2–V3 pairs at 4.57 Å, none of the Mn–V1 pairs at 4.61 Å and 1/3 of the Mn–V3 pairs at 4.91 Å", "energy_meV_per_magnetic_atom": 0.9}, {"order": "spins opposed in none of the V2–V3 pairs at 4.57 Å, all of the Mn–V1 pairs at 4.61 Å and 1/3 of the Mn–V3 pairs at 4.91 Å", "energy_meV_per_magnetic_atom": 1.7}, {"order": "spins opposed in all of the V2–V3 pairs at 4.57 Å, none of the Mn–V1 pairs at 4.61 Å and 2/3 of the Mn–V3 pairs at 4.91 Å", "energy_meV_per_magnetic_atom": 2.2}, {"order": "Mn opposed to V (spins opposed in none of the V2–V3 pairs at 4.57 Å, all of the Mn–V1 pairs at 4.61 Å and all of the Mn–V3 pairs at 4.91 Å)", "energy_meV_per_magnetic_atom": 5.3}]}, "ground_state": {"method": "r²SCAN+U", "program": "dft", "energy_above_hull_meV_per_atom": 21}, "notes_on_the_results": {"notes": ["By their coarse meshes of k-points, the list's energies can be several meV off.", "The crystal's relaxation began in space group R3 with 40 atoms in the primitive cell, and didn't keep that symmetry.", "The magnetic order is undecided, since the lowest states are too close to rank with confidence. One of them has opposed spins and no net moment, and the values are for another.", "This is the lowest state found from 64 collinear starts. The list's distances and energies, per Mn or V atom, are from rougher runs with fewer k-points, on the structure relaxed from parallel spins. With the full k-points, and relaxed only where that promised a gain, the best other state lies 0.9 meV per Mn or V atom higher. The list leaves out further states, from +2.2 up.", "The electrons with a U may settle in several states, and this is the lowest that a search found in this cell. The orbitals with a U have less symmetry than the starting structure, and the atoms were free to follow. A run that starts from free atoms' orbitals, with high parallel spins, ends instead in a metal. That lies 15 meV per atom above the lowest state that a search of the orbitals finds, with both on a starting guess that a learned potential had relaxed and DFT hadn't."]}}